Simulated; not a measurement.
{"title": "H₂O forming from OH and a neighbouring OH, on bare bixbyite Y₂O₃(111) (after 2 HF)", "sort": "an anion's removal by a neighbour's proton", "process": "chemical etching, by neutral molecules or atoms in a vacuum, with no ions, light or solvent", "equation": "*OH + *OH → *O + H₂O(g)", "notation": "A star marks an atom that is bound to the rest of the solid, a dot a dangling bond, and (g) one molecule or atom in the gas.", "surface": "bare bixbyite Y₂O₃(111). The surface had already been through *Y + *O + HF(g) → *Y–F + *O–H. Then came *Y + *O + HF(g) → *Y–F + *O–H. Each earlier step gave the lowest such product that a search found, whatever its barrier. Their halogens were then tried in other places nearby, which gave no form over 0.1 eV lower.", "series": [{"series": "An anion takes a neighbour's proton and leaves (the earlier steps: 2 × HF)", "what_changes": "the surface and its site", "here": "bare bixbyite Y₂O₃(111); OH"}], "method": {"slab": "The slab was cut from the bulk crystal, with 3 trilayers, of which the lowest is held. Its back is bare and relaxed. For this record DFT relaxed all but the 40 held atoms of the slab's 124 (Y₄₈H₂O₇₂F₂), in a periodic cell of 14.97 by 14.97 Å at 120° (1.94 nm²) that is 22.5 Å high. The cell's sides and the held atoms' places were set beforehand, with our DFT code, another plane-wave PAW code.", "dft": "Plane-wave PAW DFT in VASP 6.6.1, with a cutoff of 500 eV, the Γ point alone, Gaussian smearing of 0.01 eV and a dipole correction. Each gas is one molecule in a box, at the same cutoff. The PAW datasets are VASP's F_GW_new, H_GW, O_GW_new and Y_sv, whose projectors are applied in real space on slabs. Structures were converged on r²SCAN+rVV10's own forces, to 0.03 eV/Å unless a doubt says otherwise, by our optimiser, in which a learned potential only chooses the next point. Each energy is then a single point from a fresh start, with its total moment held at a whole number. Where a closed shell on a slab had orbitals that polarise easily, or a narrow gap, a start with opposed moments was tried too, and a triplet if that won, if the gap was narrow or, in r²SCAN+rVV10, if one atom had filled and empty levels close together. A molecule with a small gap was tried at other total moments. Other methods began from r²SCAN+rVV10's moments, and on a slab kept an open shell's total. The lowest state is given, and that search can miss a lower one. The values in HSE06-D3(BJ), rev-vdW-DF2 and RPBE are such single points on r²SCAN+rVV10's structures, and not those methods' own minima or saddles. RPBE has no dispersion term, so can put a state that dispersion binds, as it does a large adsorbed molecule, far too high. Short launches in RPBE start each run, seed its spins, and print the charges of r²SCAN+rVV10's orbitals, which they then hold still. Their energies and forces, of which VASP can warn, aren't used. HSE06's exact exchange is on VASP's coarser grid (PRECFOCK = Fast), which by an estimate puts about 1% of such cases off by 0.02 to 0.05 eV, or over 10% of a small value.", "search": "Paths were searched with the potential PET-MAD (PET-MAD-S 1.6, learned from r²SCAN without spin), with D3(BJ) added. From 2 choices of reacting atoms it relaxed 96 poses with the bonds half made, tried to climb from 2 of them to saddles, and drove the bonds from 10 other starts, and found 6 paths, repeats included. 4 of the lowest paths were then tried in DFT. The record gives the lowest, preferring those without side reactions. Each saddle has a negative curvature in DFT, and was followed down on both sides. A lower path, or another reaction altogether, may exist. Beside those counts, a second search from 22 new starts, with another learned potential, offered DFT two further paths. The path that is given came from it. The lowest product was also sought by a second search, from new starts.", "zero_point_terms": "They are harmonic, from the vibrations of 20 atoms at and around the reacting bonds, with all the others held. DFT's are from central differences of 0.03 Å, which soften the turning of an X–H, so that a free H₂'s or HF's reads up to about 200i cm⁻¹. "}, "known_errors": ["This sort of step hasn't been checked against measurements. Where 17 saddles from the same search were set against experiments, mostly for small molecules on silicon and metals, r²SCAN+rVV10's energy from the gas was off by 0.38 eV on average (70% of their mean size), and too low in 16. These checks, and any counts of repeated searches, are from calculations in our DFT code, another code. The quickest 26 of 28 steps that were searched afresh in both codes had the same sort of outcome, though in one a search found only a part of the path. Their r²SCAN+rVV10 barriers and other energies differed by a mean 0.018 eV (under 2%), and by at most 0.05 eV but for two reaction energies (0.13 and 0.28 eV), whose searches probably found different products. The other 2 weren't compared.", "In a random 44 steps with a whole barrier, a harder search from another seed moved that by a mean 0.04 eV (3%), and lowered no highest saddle by over 0.05 eV, but in two it found only a barrier 0.3 or 0.5 eV (5 or 48%) higher. Of eight with a partial or stray path, it lowered one by 1.05 eV (75% of those barriers' mean). Of 11 with no barrier, it gave a saddle in one. ", "Energies are electronic ones, extrapolated to no smearing, with no zero-point, thermal or entropy terms and no spin–orbit coupling. They hold for this slab and coverage, and the slab's size wasn't varied for this case.", "A surface that earlier steps prepared may not be in its lowest form. "], "doubts": ["Some of these results are doubtful; see the notes after them."], "reacting_bonds": {"mechanism_searched": "A proton moves from OH to OH, which leaves as H₂O.", "site_and_mechanism": "directly", "bonds_to_form": ["O120–H122"], "bonds_to_break": ["O118–H122"], "bonds_free_to_break_or_stay": ["O120–Y93", "O120–Y100", "O120–Y108"]}, "outcome": "One saddle was found on the path. The step's largest rise is from the surface before the step to the products apart. No H₂O forms on this path, since its O passes an old proton on as it takes the new one, so the path only moves protons.", "values": [{"quantity": "barrier, on a path that forms no H₂O", "definition": "The energy of the saddle less that of the surface before the step.", "eV": {"r²SCAN+rVV10": 2.17, "HSE06-D3(BJ)": 2.15, "rev-vdW-DF2": 2.04, "RPBE": 1.94}, "agreement": "The slab's 3 methods with dispersion span 0.13 eV, or 6% of r²SCAN+rVV10's value.", "zero_point_term_to_add_eV": {"r²SCAN+rVV10": 0.02}}, {"quantity": "reverse barrier, with further reactions", "definition": "The energy of the saddle less that of the path's end. It isn't that of the equation as written, since other bonds have changed too (in the path's end, O119–H124 formed, and O120–H124 parted).", "eV": {"r²SCAN+rVV10": 2.05, "HSE06-D3(BJ)": 2.02, "rev-vdW-DF2": 1.92, "RPBE": 1.84}, "agreement": "The slab's 3 methods with dispersion span 0.13 eV, or 6% of r²SCAN+rVV10's value.", "zero_point_term_to_add_eV": {"r²SCAN+rVV10": 0.02}}, {"quantity": "largest rise", "definition": "Each method's own largest rise from one state to a later one, between the reactants and the products, among the states that it calculated. In r²SCAN+rVV10 it's from the surface before the step to the products apart. In r²SCAN+rVV10 its surface after the step lies 0.99 eV above the lowest product found, so a better way to the gas may need up to that much less.", "eV": {"r²SCAN+rVV10": 3.4, "HSE06-D3(BJ)": 3.31, "rev-vdW-DF2": 3.15, "RPBE": 2.64}, "agreement": "The slab's 3 methods with dispersion span 0.25 eV, or 7% of r²SCAN+rVV10's value.", "zero_point_term_to_add_eV": {"r²SCAN+rVV10": -0.06}}, {"quantity": "reaction energy", "definition": "The energy of the products apart less that of the surface before the step. It's negative where the step releases energy. The surface after was relaxed from this path's end, and may not be in its lowest form.", "eV": {"r²SCAN+rVV10": 3.4, "HSE06-D3(BJ)": 3.31, "rev-vdW-DF2": 3.15, "RPBE": 2.64}, "agreement": "The slab's 3 methods with dispersion agree on the sign, and span 0.25 eV, or 7% of r²SCAN+rVV10's value. RPBE, without dispersion, has the same sign as r²SCAN+rVV10.", "zero_point_term_to_add_eV": {"r²SCAN+rVV10": -0.06}}, {"quantity": "reaction energy to the lowest product found", "definition": "The same equation's energy, to the lowest product of a separate search over sites and conformers, which a learned potential proposed and DFT relaxed. No path to that product was calculated. This case's series take this value. Its route or site: directly. In it Y93 is bonded to O113, O116, O74, O84, F121 and O81; Y100 is bonded to O118, O119, O83, O82, O81 and F121; Y108 is bonded to O87, O117, O84, O82, F123 and F121; O118 is bonded to Y100, Y103 and Y95. The lowest product also has Y93–F121, Y100–F121 and Y108–F121 formed, and Y97–F121, Y99–F121 and Y103–F121 parted, which its energy includes.", "eV": {"r²SCAN+rVV10": 2.41, "HSE06-D3(BJ)": 2.33, "rev-vdW-DF2": 2.23, "RPBE": 1.8}, "agreement": "The slab's 3 methods with dispersion agree on the sign, and span 0.18 eV, or 7% of r²SCAN+rVV10's value. RPBE, without dispersion, has the same sign as r²SCAN+rVV10."}, {"quantity": "reaction energy before anything leaves, with further reactions", "definition": "The energy of the path's end less that of the surface before the step. It isn't that of the equation as written, since other bonds have changed too (in the path's end, O119–H124 formed, and O120–H124 parted).", "eV": {"r²SCAN+rVV10": 0.13, "HSE06-D3(BJ)": 0.13, "rev-vdW-DF2": 0.12, "RPBE": 0.1}, "agreement": "The slab's 3 methods with dispersion agree on the sign, and span 0.01 eV, or 8% of r²SCAN+rVV10's value. RPBE, without dispersion, has the same sign as r²SCAN+rVV10.", "zero_point_term_to_add_eV": {"r²SCAN+rVV10": 0.0}}, {"quantity": "desorption energy of what leaves, with further reactions", "definition": "The energy of the products apart less that of the path's end. It includes the surface's relaxation afterwards, and no barrier to it was searched for. In r²SCAN+rVV10 its surface after the step lies 0.99 eV above the lowest product found, so a better way to the gas may need up to that much less. It isn't that of the equation as written, since other bonds have changed too (in the path's end, O119–H124 formed, and O120–H124 parted).", "eV": {"r²SCAN+rVV10": 3.28, "HSE06-D3(BJ)": 3.19, "rev-vdW-DF2": 3.03, "RPBE": 2.54}, "agreement": "The slab's 3 methods with dispersion agree on the sign, and span 0.25 eV, or 8% of r²SCAN+rVV10's value. RPBE, without dispersion, has the same sign as r²SCAN+rVV10.", "zero_point_term_to_add_eV": {"r²SCAN+rVV10": -0.06}}], "notes": ["The first search's path had its top at +2.17 eV from the surface before the step in r²SCAN+rVV10, and a saddle at which none of the step's bonds was clearly changing. So the search was repeated from another seed. That gave a path whose saddles and end reach +2.17 eV, and whose reaction energy, with any further reactions, is +3.40 eV. It was less sound or not clearly better, so this record gives the first. The first's reaction energy is +3.40 eV."], "states": {"about": "All of these are r²SCAN+rVV10's, unless a key names another method. An atom's number is its place in the cell, and a bonded neighbour is any atom within about 1.3 times the sum of the covalent radii, which at a saddle can be a mere contact. Energies count from the surface before the step, with any arriving gas far away. An imaginary wavenumber is from DFT's curvature along a direction that the optimiser's model gave, so its size is roughly a lower limit. Stiff vibrations are the harmonic ones above 1300 cm⁻¹, of the atoms around the reacting bonds alone. A slab's gap and edges are those of the whole thin slab at its k-points, surface states and underside included, so they aren't the material's own. Where a molecule has no bound empty level, its LUMO is a state of its box. The dipole is the whole cell's, and is positive where its positive end is on top. Bader's charges are from VASP's smooth valence density, in basins that critic2 found, and in tests lay up to 0.23 e from those of our DFT code (about 6% of Si's, and 10% of H's). ", "in_order": [{"state": "the surface before the step", "is": "a minimum", "energy_eV": 0.0, "lengths_Å": {"O120–H122": 3.63, "O118–H122": 0.96, "O120–Y93": 2.44, "O120–Y100": 2.42, "O120–Y108": 2.45}, "stiff_vibrations_per_cm": [3807, 3816], "bonded_neighbours_Å": {"Y93": "O113 2.16, O116 2.21, O74 2.27, O84 2.32, O81 2.42, O120 2.44", "Y100": "O119 2.18, O83 2.22, O81 2.25, O82 2.31, O118 2.39, O120 2.42", "Y108": "O87 2.17, O117 2.23, O84 2.24, O82 2.33, O120 2.45, F123 2.34", "O118": "H122 0.96, Y100 2.39, Y95 2.41, Y103 2.46", "O120": "H124 0.96, Y100 2.42, Y93 2.44, Y108 2.45", "H122": "O118 0.96"}, "bader_charges_e": {"Y93": 2.2, "Y100": 2.21, "Y108": 2.25, "O118": -1.43, "O120": -1.43, "H122": 0.64}, "gap_eV": {"r²SCAN+rVV10": 3.52, "HSE06-D3(BJ)": 4.38}, "band_edges_from_the_vacuum_eV": {"r²SCAN+rVV10": {"highest_filled": -5.47, "lowest_empty": -1.95}, "HSE06-D3(BJ)": {"highest_filled": -6.14, "lowest_empty": -1.76}}, "dipole_e_Å": 0.24}, {"state": "the path's start", "is": "a minimum", "energy_eV": 0.0, "lengths_Å": {"O120–H122": 3.62, "O118–H122": 0.96, "O120–Y93": 2.44, "O120–Y100": 2.42, "O120–Y108": 2.45}}, {"state": "the saddle", "is": "a saddle", "energy_eV": 2.17, "lengths_Å": {"O120–H122": 0.97, "O118–H122": 2.35, "O120–Y93": 3.64, "O120–Y100": 2.47, "O120–Y108": 3.65}, "angles_deg": {"O118–H122–O120": 120, "Y93–O120–H122": 153, "Y100–O120–H122": 89, "Y108–O120–H122": 89}, "stiff_vibrations_per_cm": [1657, 3075, 3620], "bonded_neighbours_Å": {"Y93": "O113 2.13, O116 2.18, O74 2.20, O84 2.28, O81 2.38", "Y100": "O83 2.15, O118 2.18, O119 2.26, O82 2.28, O81 2.34, O120 2.47", "Y108": "O87 2.08, O117 2.18, O84 2.25, O82 2.29, F123 2.31", "O118": "Y100 2.18, Y95 2.21, Y103 2.27", "O120": "H122 0.97, H124 1.00, Y100 2.47", "H122": "O120 0.97"}, "bader_charges_e": {"Y93": 2.18, "Y100": 2.16, "Y108": 2.2, "O118": -1.44, "O120": -1.37, "H122": 0.66}, "gap_eV": {"r²SCAN+rVV10": 3.51, "HSE06-D3(BJ)": 4.37}, "dipole_e_Å": -0.06}, {"state": "the path's end", "is": "a minimum", "energy_eV": 0.13, "lengths_Å": {"O120–H122": 0.96, "O118–H122": 3.81, "O120–Y93": 2.42, "O120–Y100": 2.42, "O120–Y108": 2.47}, "stiff_vibrations_per_cm": [3812, 3813], "bonded_neighbours_Å": {"Y93": "O113 2.15, O116 2.23, O74 2.27, O84 2.32, O120 2.42, O81 2.46", "Y100": "O118 2.15, O82 2.21, O83 2.22, O81 2.36, O120 2.42, O119 2.44", "Y108": "O87 2.16, O117 2.21, O84 2.25, O82 2.32, O120 2.47, F123 2.33", "O118": "Y100 2.15, Y95 2.23, Y103 2.25", "O120": "H122 0.96, Y93 2.42, Y100 2.42, Y108 2.47", "H122": "O120 0.96"}, "bader_charges_e": {"Y93": 2.2, "Y100": 2.2, "Y108": 2.24, "O118": -1.43, "O120": -1.43, "H122": 0.63}, "gap_eV": {"r²SCAN+rVV10": 3.46, "HSE06-D3(BJ)": 4.32}, "dipole_e_Å": 0.24, "other_bonds_since_the_reactants": "O119–H124 formed, and O120–H124 parted"}, {"state": "the surface after the step", "is": "a minimum", "bonded_neighbours_Å": {"Y93": "O113 2.13, O74 2.18, O116 2.18, O84 2.28, O81 2.36", "Y100": "O83 2.13, O118 2.15, O119 2.18, O82 2.32, O81 2.38", "Y108": "O87 2.07, O117 2.18, O84 2.26, O82 2.29, F123 2.30", "O118": "Y100 2.15, Y95 2.21, Y103 2.25"}, "bader_charges_e": {"Y93": 2.16, "Y100": 2.14, "Y108": 2.19, "O118": -1.43}, "gap_eV": {"r²SCAN+rVV10": 3.32, "HSE06-D3(BJ)": 4.25}, "band_edges_from_the_vacuum_eV": {"r²SCAN+rVV10": {"highest_filled": -5.78, "lowest_empty": -2.46}, "HSE06-D3(BJ)": {"highest_filled": -6.44, "lowest_empty": -2.19}}, "dipole_e_Å": -0.1}, {"state": "the leaving gas", "is": "a molecule of H₂O", "lengths_Å": {"O120–H122": 0.96}, "stiff_vibrations_per_cm": [1637, 3783, 3886], "bonded_neighbours_Å": {"O120": "H122 0.96, H124 0.96", "H122": "O120 0.96"}, "bader_charges_e": {"O120": -1.24, "H122": 0.61}, "homo_lumo_gap_eV": {"r²SCAN+rVV10": 7.2, "HSE06-D3(BJ)": 7.96}}]}, "structures": {"about": "Positions in Å of the reacting groups and the atoms that hold them, with the vacuum along +z. The minima and saddles are r²SCAN+rVV10's. The slab is periodic in its plane, so two bonded atoms may be printed a cell apart.", "the path's start": "O74 -3.44 12.97 10.67; O81 -5.80 13.97 11.97; O82 -7.36 10.97 12.06; O83 -9.32 13.81 12.04; O84 -4.05 10.66 12.23; O87 -5.52 7.83 12.25; Y93 -3.86 12.87 12.90; Y95 -9.31 9.90 12.93; Y100 -7.52 13.03 13.08; Y103 -11.14 13.12 13.27; Y108 -5.80 9.73 13.26; O113 -1.93 12.16 13.56; O116 -3.69 14.90 13.74; O117 -7.69 8.67 13.79; O118 -9.26 11.90 14.27; O119 -7.48 14.99 14.02; O120 -5.69 11.97 14.25; H122 -9.17 11.77 15.22; F123 -4.01 8.65 14.32; H124 -5.58 12.17 15.18", "the saddle": "O74 -3.40 12.96 10.64; O81 -5.75 13.91 11.99; O82 -7.27 10.93 12.05; O83 -9.37 13.91 11.97; O84 -4.08 10.74 12.34; O87 -5.52 7.81 12.22; Y93 -3.74 12.94 12.81; Y95 -9.32 9.96 13.01; Y100 -7.68 12.98 12.93; Y103 -11.07 13.06 13.34; Y108 -5.82 9.60 13.23; O113 -1.89 12.18 13.55; O116 -3.68 14.91 13.74; O117 -7.68 8.62 13.79; O118 -9.23 11.92 14.04; O119 -7.47 14.95 14.03; O120 -6.56 12.65 15.10; H122 -7.37 12.22 15.44; F123 -4.08 8.56 14.34; H124 -6.81 13.62 15.10", "the path's end": "O74 -3.45 12.98 10.69; O81 -5.82 14.02 12.00; O82 -7.31 10.95 12.03; O83 -9.24 13.92 12.02; O84 -4.04 10.65 12.24; O87 -5.52 7.83 12.24; Y93 -3.86 12.86 12.92; Y95 -9.32 9.96 13.01; Y100 -7.59 12.88 13.08; Y103 -11.05 13.06 13.31; Y108 -5.80 9.70 13.27; O113 -1.93 12.17 13.56; O116 -3.67 14.91 13.76; O117 -7.67 8.65 13.78; O118 -9.24 11.93 14.05; O119 -7.48 15.01 14.25; O120 -5.67 11.97 14.25; H122 -5.61 12.11 15.20; F123 -4.05 8.60 14.35; H124 -7.70 14.94 15.19"}, "notes_on_the_results": {"doubts": ["By the path's end, O119–H124 formed, and O120–H124 parted too. The equation doesn't show that, and the energies include it.", "At the saddle none of the step's own bonds is clearly forming or breaking: each is either well beyond a bond's length or little changed by the unstable mode, in which H122 moves most. So it's either a very loose saddle or that of another motion on the way, such as a group's turning. Values that rest on it are this path's, and a better path may lie lower."]}, "run_times": ["search for the lowest product with the learned potential PET-MAD and D3(BJ), 3 runs (122 to 124 atoms): 141 to 366 s each on 16 vCPUs (AMD EPYC, Intel Xeon).", "r²SCAN+rVV10 relaxation in VASP, with the learned potential PET-MAD choosing the steps (120 atoms): 1,203 s on 16 vCPUs (AMD EPYC).", "r²SCAN+rVV10 single point in VASP, after a rough start in RPBE, 22 runs (120 to 124 atoms): 515 to 2,193 s each on 32 vCPUs (AMD EPYC, Intel Xeon).", "r²SCAN+rVV10 relaxation of a molecule in VASP, with the learned potential PET-MAD choosing the steps, 3 runs (2 to 3 atoms): 103 to 123 s each on 8 vCPUs (AMD EPYC).", "r²SCAN+rVV10 single point of a molecule in VASP, after a rough start in RPBE, 3 runs (2 to 3 atoms): 94 to 110 s each on 8 vCPUs (AMD EPYC).", "r²SCAN+rVV10 relaxation in VASP, with the learned potential PET-MAD choosing the steps, 13 runs (121 to 124 atoms): 562 to 1,729 s each on 32 vCPUs (AMD EPYC, Intel Xeon).", "relaxations with the learned potential PET-MAD and D3(BJ), 3 runs (121 to 124 atoms): 171 to 478 s each on 8 vCPUs (AMD EPYC, Intel Xeon).", "search for the step's paths with the learned potential PET-MAD and D3(BJ), 2 runs (124 atoms): 4,499 to 6,864 s each on 16 vCPUs (AMD EPYC).", "starts for a second search with the learned potential PET-MAD and D3(BJ), 2 runs (124 atoms): 230 to 374 s each on 8 vCPUs (AMD EPYC, Intel Xeon).", "searches for saddles and their ends with a learned potential, and not DFT, 2 runs (124 atoms): 52 to 78 s each on one shared H100.", "single points on a second search's paths with the learned potential PET-MAD and D3(BJ), 2 runs (124 atoms): 86 to 91 s each on 4 vCPUs (AMD EPYC).", "r²SCAN+rVV10 search for saddles and their ends in VASP, with the learned potential PET-MAD choosing the steps, 2 runs (124 atoms): 20,869 to 21,851 s each on 32 vCPUs (AMD EPYC, Intel Xeon).", "first guesses at the step's saddles with the learned potential PET-MAD and D3(BJ) (124 atoms): 393 s on 16 vCPUs (Intel Xeon).", "relaxations with a learned potential, and not DFT (121 atoms): 4 s on one shared H100.", "checks of the proposed structures with the learned potential PET-MAD and D3(BJ) (124 atoms): 53 s on 8 vCPUs (AMD EPYC).", "rev-vdW-DF2 single point in VASP, after a rough start in RPBE, 8 runs (121 to 124 atoms): 327 to 802 s each on 16 vCPUs (AMD EPYC, Intel Xeon).", "RPBE single point in VASP, after a rough start in RPBE, 8 runs (121 to 124 atoms): 325 to 662 s each on 16 vCPUs (AMD EPYC, Intel Xeon).", "HSE06-D3(BJ) single point in VASP, after a rough start in RPBE, 8 runs (121 to 124 atoms): 1,260 to 2,538 s each on 32 vCPUs (AMD EPYC, Intel Xeon).", "rev-vdW-DF2 single point of a molecule in VASP, after a rough start in RPBE, 2 runs (3 atoms): 30 to 32 s each on 8 vCPUs (AMD EPYC).", "RPBE single point of a molecule in VASP, after a rough start in RPBE, 2 runs (3 atoms): 17 to 20 s each on 8 vCPUs (AMD EPYC).", "HSE06-D3(BJ) single point of a molecule in VASP, after a rough start in RPBE, 2 runs (3 atoms): 26 to 29 s each on 8 vCPUs (AMD EPYC).", "r²SCAN+rVV10 force constants by finite differences in VASP, 7 runs (121 to 124 atoms): 17,343 to 33,475 s each on 32 vCPUs (AMD EPYC).", "r²SCAN+rVV10 force constants by finite differences in VASP, 2 runs (3 atoms): 325 to 372 s each on 8 vCPUs (AMD EPYC)."]}